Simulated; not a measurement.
{"formula": "CsRbCo2Br8", "space_group": "P-1", "property": "Bader charges", "method": {"name": "r²SCAN+U+rVV10 (U = 2.3 eV on Co), with Bader's analysis of the density", "program": "our DFT code", "known_error": "In our tests on over 100 crystals, our DFT code's and VASP's mean charges of an element differed by 0.01 e in the median, and by about 0.3 e at most, in perchlorates, where our DFT code's match a calculation with all the electrons."}, "notes": ["A Bader charge is not an oxidation state: in a salt it's usually smaller, and in an alloy it also counts how the atoms share the space.", "Our own script averages the atoms' charges, and gives any maximum of the density on a bond between two like atoms of a non-metal or metalloid to those atoms.", "The remaining notes are on the crystal's structure and ground state.", "In our tests on five chlorides and bromides, the gap in r²SCAN with a U was up to 1.5 eV too narrow.", "r²SCAN+U+rVV10 can choose the wrong magnetic order, or give one to a crystal that really has none.", "With a U, an order of the d orbitals can distort a crystal far more than it really does."], "structure": {"cell": {"a": 6.92, "b": 7.172, "c": 10.463, "alpha": 90.52, "beta": 108.64, "gamma": 118.84}, "sites": [["Cs", "1a", 0, 0, 0], ["Rb", "1g", 0, 0.5, 0.5], ["Co", "2i", 0.472, 0.7434, 0.2228], ["Br", "2i", 0.1377, 0.9682, 0.6893], ["Br", "2i", 0.2704, 0.8563, 0.3126], ["Br", "2i", 0.3238, 0.6612, 0.9849], ["Br", "2i", 0.4516, 0.4347, 0.3031]], "relaxed_in": "r²SCAN+U+rVV10 (U = 2.3 eV on Co)", "starting_structure": "a calculated one from the Alexandria database"}, "values": {"mean_charges_e": {"Cs": 0.87, "Rb": 0.87, "Co": 1.17, "Br": -0.51}, "mean_basin_volumes_Å3": {"Cs": 38.9, "Rb": 30.4, "Co": 12.6, "Br": 40.9}}, "ground_state": {"method": "r²SCAN+U+rVV10", "program": "our DFT code", "energy_above_hull_meV_per_atom": 130, "magnetic_order": "antiferromagnetic"}, "notes_on_the_results": {"notes": ["The remaining notes are on the crystal's structure and ground state.", "The crystal's relaxation began in space group R-3 with 12 atoms in the primitive cell, and didn't keep that symmetry."]}, "run_times": {"this_property": ["Our DFT code, r²SCAN+U+rVV10 single point with Bader charges (24 atoms, 54 k-points, spin-polarised): 98 s on 16 vCPUs (Intel Xeon)."]}}